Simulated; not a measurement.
{"material": "amorphous Hf₆₀Y₃₂La₈ oxide", "family": "amorphous high-κ oxides", "design": {"base": "Hf", "second": "La", "second_percent": 8, "third": "Y", "third_percent": 32, "fourth": null, "fourth_percent": 0, "nitrogen": 0}, "nominal_atomic_percent": {"Hf": 21.43, "La": 2.86, "O": 64.29, "Y": 11.43}, "method": "One cell of this glass, which learned potentials quenched from the melt and DFT then relaxed. One cell's values scatter about the glass's. Springs kept the hot anions from pairing. So fast a quench leaves more disorder than a real glass has, and the composition may really crystallise or unmix. VASP then calculated the cells in r²SCAN+rVV10 at one k-point, without spin. A cell counts as relaxed if no force is over 0.15 eV/Å. A learned potential proposes how the ions follow a strain or a field, and directions in which it slides are pinned. That can leave one cell's modulus a fifth too high. The moduli are Voigt's averages, an upper bound. Neighbours are counted within 1.32 times the cation's usual distance to its three nearest anions, and their means are over the cations. The mean bond length averages each kind of bond's median. The formation energy is from the elements' crystals and molecules, whose runs had their own cutoff and k-meshes, with no correction. The electrons' responses are plain r²SCAN's. The spectrum is of independent electrons on a finer mesh, with the empty bands raised by HSE06's shift. Tauc's line is fitted where α is 30,000 to 200,000 per cm, and no gap is given where it ends well below the cells' lowest transitions. The index is at 633 nm, from ε∞ in a finite field, with that spectrum's dispersion.", "check_against_measurements": {"summary": "Against measurements on dense films and bulk glasses of oxides and oxynitrides, this method's mean error, and its root-mean-square error in a change, were: density 1% low and 5% (45 cases); Young's modulus 18% low and 21% (29 cases); index 1% high and 3% (34 cases); dielectric constant κ 3% low and 37% (76 cases); Tauc gap 13% low and 23% (31 cases, and 1 with no value). Over amorphous materials of all sorts, they were 1% high and 2% for 50 bond lengths, and 1% high and 13% for 53 coordination numbers. No formation energy or thermal conductivity was compared.", "properties": {"density": {"bar": "met", "least_change_taken_as_resolved": "12%"}, "Young's modulus": {"bar": "missed, with an error in a change of 21% (23% among films), against a bar of 11% and 64% for predicting no change", "least_change_taken_as_resolved": "26%"}, "refractive index": {"bar": "missed, with an error in a change of 4.1% among films, against a bar of 3.5% and 19% for predicting no change", "least_change_taken_as_resolved": "7%"}, "dielectric constant κ": {"bar": "missed, with an error in a change of 37% (45% among films), against a bar of 15% and 90% for predicting no change", "least_change_taken_as_resolved": "57%"}, "Tauc gap": {"bar": "missed, with an error in a change of 23%, against a bar of 9% and 39% for predicting no change", "least_change_taken_as_resolved": "26%"}, "mean bond length": {"bar": "missed, with an error in a change of 2.7% among films, against a bar of 2% and 22% for predicting no change", "least_change_taken_as_resolved": "4%"}, "mean coordination number": {"bar": "missed, with an error in a change of 13% (15% among films), against a bar of 10% and 69% for predicting no change", "least_change_taken_as_resolved": "17%"}}}, "atoms_in_the_cell": {"Hf": 21, "La": 3, "O": 63, "Y": 11}, "density_g_per_cm3": 7.909, "youngs_modulus_gpa": 128.17, "mean_coordination": 6.4, "mean_bond_length_angstrom": 2.201, "formation_energy_ev_per_atom": -3.786, "static_dielectric_constant": 22.134, "refractive_index": 2.06, "tauc_gap_ev": 5.441, "bulk_modulus_gpa": 121.124, "shear_modulus_gpa": 48.416, "electronic_dielectric_constant": 4.125, "hse06_gap_between_levels_at_gamma_ev": 5.286, "failures": [], "structure_from_the_learned_potential": {"cubic_cell_side_angstrom": 10.916, "positions_angstrom": {"Hf": [[6.984, 2.595, 3.239], [3.012, 0.962, 4.026], [8.896, 0.107, 0.593], [6.558, 7.948, 1.506], [5.949, 9.431, 9.293], [1.833, 10.707, 1.154], [8.455, 1.269, 8.695], [8.317, 9.382, 6.875], [3.754, 6.843, 7.492], [2.696, 9.758, 6.714], [0.485, 5.934, 9.19], [10.686, 7.26, 5.948], [2.178, 7.677, 3.595], [0.282, 10.068, 4.476], [3.571, 2.529, 0.769], [1.547, 4.984, 1.161], [5.16, 8.879, 4.496], [5.66, 0.38, 1.105], [3.318, 8.177, 0.09], [0.407, 1.403, 6.994], [3.446, 1.583, 8.737]], "La": [[8.663, 4.455, 0.418], [4.153, 4.952, 3.536], [10.838, 2.55, 3.423]], "O": [[2.616, 8.87, 1.897], [4.283, 8.431, 6.307], [2.193, 8.243, 7.938], [6.787, 9.732, 5.518], [0.013, 3.051, 5.755], [7.096, 1.37, 4.706], [9.592, 10.585, 9.663], [3.58, 3.401, 9.86], [9.305, 5.248, 9.079], [6.843, 8.319, 7.809], [2.26, 6.404, 10.784], [2.817, 2.912, 4.264], [5.377, 2.429, 2.01], [8.599, 9.33, 1.706], [1.475, 2.952, 1.46], [7.568, 0.954, 2.012], [0.109, 5.607, 7.186], [4.867, 7.0, 1.066], [1.76, 9.416, 10.516], [5.877, 9.768, 2.607], [8.651, 3.614, 2.873], [1.294, 0.409, 3.072], [9.551, 0.212, 7.132], [2.487, 9.467, 4.583], [1.652, 6.851, 5.409], [3.942, 5.258, 5.99], [6.753, 5.1, 10.445], [3.567, 0.689, 1.973], [9.828, 0.567, 4.032], [4.818, 1.363, 10.469], [1.611, 0.686, 5.536], [2.274, 1.182, 10.593], [4.472, 0.027, 5.002], [10.842, 0.554, 0.956], [4.127, 7.302, 3.811], [6.702, 7.69, 3.753], [4.813, 9.63, 0.162], [9.586, 7.964, 7.625], [0.251, 8.462, 3.21], [4.308, 10.671, 8.017], [3.67, 4.466, 1.301], [7.485, 2.617, 7.517], [8.907, 2.084, 10.616], [9.808, 5.945, 4.805], [0.51, 4.331, 10.322], [6.283, 4.199, 4.331], [7.059, 8.102, 10.44], [10.579, 5.524, 1.581], [10.666, 7.515, 10.199], [4.561, 2.391, 7.24], [2.385, 5.576, 8.256], [5.353, 5.676, 8.186], [9.337, 8.959, 5.086], [10.128, 2.42, 8.345], [1.996, 5.765, 2.944], [4.441, 7.777, 9.291], [8.034, 6.552, 1.811], [7.63, 5.435, 6.543], [7.048, 10.852, 10.548], [1.812, 2.642, 7.873], [1.634, 0.147, 8.134], [0.608, 9.321, 6.339], [7.129, 10.763, 8.023]], "Y": [[0.364, 2.196, 10.277], [9.307, 4.175, 7.059], [0.285, 9.279, 8.826], [7.958, 10.293, 3.728], [5.89, 0.803, 6.494], [4.606, 5.349, 10.295], [10.019, 7.592, 1.432], [5.81, 4.181, 6.701], [1.943, 4.369, 6.42], [7.866, 5.857, 4.083], [7.47, 6.481, 8.749]]}}, "structure_relaxed_by_dft": {"cubic_cell_side_angstrom": 10.89, "positions_angstrom": {"Hf": [[6.963, 2.593, 3.225], [3.009, 0.974, 4.037], [8.869, 0.11, 0.605], [6.544, 7.936, 1.498], [5.916, 9.39, 9.248], [1.828, 10.681, 1.177], [8.376, 1.253, 8.711], [8.294, 9.35, 6.854], [3.724, 6.817, 7.424], [2.658, 9.721, 6.708], [0.535, 5.928, 9.151], [10.71, 7.243, 5.967], [2.186, 7.702, 3.571], [0.275, 10.066, 4.462], [3.559, 2.527, 0.775], [1.549, 4.98, 1.143], [5.161, 8.884, 4.478], [5.647, 0.378, 1.105], [3.327, 8.154, 0.091], [0.357, 1.333, 7.0], [3.413, 1.536, 8.742]], "La": [[8.659, 4.458, 0.404], [4.141, 4.977, 3.519], [10.834, 2.595, 3.413]], "O": [[2.671, 8.88, 1.903], [4.257, 8.434, 6.287], [2.116, 8.164, 7.919], [6.775, 9.717, 5.509], [0.04, 3.003, 5.77], [7.049, 1.382, 4.704], [9.564, 10.573, 9.632], [3.602, 3.37, 9.834], [9.322, 5.236, 9.036], [6.811, 8.283, 7.762], [2.247, 6.401, 10.734], [2.79, 2.936, 4.277], [5.363, 2.43, 1.981], [8.54, 9.288, 1.695], [1.476, 2.945, 1.458], [7.551, 0.95, 2.018], [0.175, 5.555, 7.143], [4.854, 6.968, 1.052], [1.754, 9.385, 10.517], [5.858, 9.752, 2.605], [8.633, 3.615, 2.876], [1.29, 0.453, 3.09], [9.463, 0.213, 7.1], [2.47, 9.498, 4.571], [1.709, 6.945, 5.415], [3.93, 5.247, 5.955], [6.741, 5.078, 10.374], [3.568, 0.689, 1.983], [9.804, 0.605, 4.042], [4.777, 1.31, 10.425], [1.655, 0.69, 5.582], [2.262, 1.169, 10.586], [4.495, 0.031, 4.947], [10.81, 0.521, 0.966], [4.127, 7.306, 3.796], [6.709, 7.676, 3.736], [4.841, 9.582, 0.179], [9.558, 7.921, 7.617], [0.274, 8.511, 3.144], [4.282, 10.632, 7.992], [3.643, 4.472, 1.28], [7.392, 2.583, 7.519], [8.888, 2.086, 10.624], [9.838, 6.016, 4.735], [0.532, 4.322, 10.284], [6.255, 4.2, 4.304], [7.037, 8.074, 10.394], [10.545, 5.485, 1.59], [10.637, 7.473, 10.2], [4.441, 2.397, 7.175], [2.441, 5.504, 8.26], [5.356, 5.695, 8.122], [9.328, 8.955, 5.063], [10.047, 2.388, 8.327], [1.981, 5.806, 2.912], [4.403, 7.783, 9.234], [8.005, 6.517, 1.782], [7.653, 5.391, 6.494], [7.041, 10.859, 10.502], [1.716, 2.583, 7.992], [1.615, 0.108, 8.145], [0.579, 9.339, 6.339], [7.083, 10.711, 8.008]], "Y": [[0.361, 2.186, 10.225], [9.321, 4.141, 7.064], [0.271, 9.241, 8.855], [7.949, 10.28, 3.725], [5.858, 0.809, 6.49], [4.592, 5.334, 10.223], [9.997, 7.566, 1.452], [5.805, 4.164, 6.671], [2.023, 4.199, 6.475], [7.877, 5.838, 4.064], [7.481, 6.472, 8.706]]}}, "run_times": ["melt and quench on the learned potential PET-MAD-S 1.6 (with VASP's single points, to correct its pressure), 6 runs (98 to 101 atoms): 3,860 to 9,628 s each on 4 vCPUs (AMD EPYC, Intel Xeon).", "r²SCAN+rVV10 relaxation in VASP, 6 runs (98 to 101 atoms): 384 to 2,523 s each on 16 vCPUs (AMD EPYC, Intel Xeon).", "r²SCAN response to a field in VASP, 4 runs (98 to 101 atoms): 1,217 to 10,627 s each on 16 vCPUs (AMD EPYC, Intel Xeon).", "r²SCAN+rVV10 force constants in VASP, 4 runs (98 to 101 atoms): 843 to 1,209 s each on 16 vCPUs (AMD EPYC, Intel Xeon).", "r²SCAN+rVV10 elastic constants in VASP, 6 runs (98 to 101 atoms): 1,061 to 1,601 s each on 16 vCPUs (AMD EPYC, Intel Xeon).", "HSE06 levels in VASP, 4 runs (98 to 101 atoms): 218 to 444 s each on 16 vCPUs (AMD EPYC, Intel Xeon).", "r²SCAN optical spectrum in VASP, 4 runs (98 to 101 atoms): 721 to 1,197 s each on 16 vCPUs (AMD EPYC, Intel Xeon)."]}